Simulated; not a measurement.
{"material": "amorphous Ti₀.₆Nb₀.₄O₂.₂ on InGaAs₂", "family": "amorphous insulators on silicon, germanium and other cubic channels", "design": {"channel": "InGaAs2", "host": "Ti", "guest": "Nb", "share": 0.4, "nitrogen": 0}, "what": "one periodic stack of amorphous Ti₀.₆Nb₀.₄O₂.₂ and InGaAs₂(001), with two interfaces", "formula": "Ga24In24Nb18Ti27As40O111", "method": "A stack is periodic, with two abrupt interfaces on InGaAs₂(001), and has no native oxide, interlayer, hydrogen or fixed charge. Both of the channel's faces end in Ga and In. The insulator has just enough extra anions to take the electrons of the faces' cut bonds. The channel is an unstrained, ordered cell of eight atoms, and not a random alloy. The insulator was melted and quenched between the faces by the learned potential PET-MAD, with every mass set to 25 u, under restraints that keep the channel whole, its back bonds free of anions, the anions apart and the film unpolarised. Then r²SCAN relaxed it for up to about eight steps at one k-point, with the channel's inner planes held, and lined up the two sides by the potentials at their atoms. The insulator's edges are medians over 6 cells of the glass alone, which PET-MAD quenched and r²SCAN relaxed. They are from PBE0 with 1/ε∞ of exact exchange, in one snapshot of PET-MAD's zero-point and 300 K vibrations. The channel's edges are HSE06's at r²SCAN's lattice, with the valence edge raised as spin–orbit coupling raises r²SCAN's. The code is our DFT code, but for the channel's lattice and spin–orbit shift and the glass's ε∞, which are VASP's.", "check_against_measurements": {"summary": "This method failed its check, against internal photoemission from one group on 12 channels and photoemission from seven groups on silicon. Between channels, a change in the insulator's conduction edge over the channel's valence edge was 0.68 eV off (root mean square), where 0.5 was allowed and predicting no change gives 0.70. A change of insulator was 0.69 eV off for electrons, against 0.64, and 0.87 for holes, against 0.92. Without silica, both were about twice as far off as predicting no change. Against internal photoemission, the conduction edges of insulators other than silica lay 0.5 eV too low on silicon, on average, and 0.5 eV too high on germanium. Barriers for holes were 0.7 eV too high on average, and Al₂O₃'s and HfO₂'s on silicon 0.9 to 2.3 eV too high. Nine of the alloy channels weren't compared, SiGe among them. The channel's gap, which the barrier for electrons subtracts, is unchecked, as are the density, the permittivity and the bonds.", "properties": {}}, "caveats": ["The potential feels no long-range field, and it sets where the ions near the interface end up, and so the interface's dipole. Melting eight pairs again in r²SCAN moved their mean barriers by up to 0.7 eV, and the standard errors leave that out.", "A stack has a gap if r²SCAN gives it over 0.3 eV at its one k-point. The others are averaged in, and the mean is unsound if they are the majority.", "By our own rule, a cell is partly crystallised if its cations' strongest Bragg peak is over half a perfect crystal's. Glassy ones have 0.15 to 0.4 of it, and some lie between.", "The hybrid's gaps of these glasses can miss those of real films by about 2 eV either way. Silica's is 9.9 eV against a measured 8.9 (Afanas'ev and Stesmans, 2000)."], "this_stack": {"electron_barrier_ev": 1.337, "hole_barrier_ev": 3.143, "r2scan_gap_at_one_k_point_ev": 1.21}, "mean_of_all_stacks": {"electron_barrier_ev": 1.382, "hole_barrier_ev": 3.1, "percent_with_a_gap": 100.0}, "partly_crystallised": false, "strongest_bragg_peak_of_the_cations": 0.143, "mean_atom_of_the_channel_faces": {"bonds_to_insulator_anions": 2.25, "bonds_to_insulator_cations": 0.125, "bonds_along_the_face": 0.0, "share_with_under_four_bonds": 0.0}, "largest_force_left_ev_angstrom": 0.394, "quench_ps": 13.8, "structure_from_learned_potential": {"lattice_angstrom": [[11.782, 0.0, 0.0], [0.0, 11.782, 0.0], [0.0, 0.0, 34.321]], "sites_fractional": [["Ga", 0.0002, 0.0161, 0.428], ["In", 0.2318, 0.2314, 0.4154], ["Ga", 0.0069, 0.4942, 0.427], ["In", 0.2251, 0.7053, 0.4384], ["Ga", 0.5249, 0.9926, 0.4303], ["In", 0.7198, 0.2185, 0.4359], ["Ga", 0.4903, 0.5066, 0.4228], ["In", 0.7134, 0.7029, 0.446], ["As", 0.1053, 0.3728, 0.379], ["As", 0.3916, 0.1129, 0.3858], ["As", 0.1086, 0.8624, 0.3926], ["As", 0.3773, 0.639, 0.3842], ["As", 0.6174, 0.3713, 0.3897], ["As", 0.8725, 0.1282, 0.3867], ["As", 0.6229, 0.8532, 0.3891], ["As", 0.8771, 0.6282, 0.3934], ["Ga", 0.9904, 0.2434, 0.3413], ["In", 0.2439, 0.9903, 0.3457], ["Ga", 0.9937, 0.7501, 0.346], ["In", 0.2513, 0.5018, 0.3425], ["Ga", 0.4988, 0.249, 0.3445], ["In", 0.7441, 0.9917, 0.3449], ["Ga", 0.5014, 0.7556, 0.3426], ["In", 0.7525, 0.4997, 0.3461], ["As", 0.1151, 0.125, 0.3004], ["As", 0.385, 0.375, 0.3004], ["As", 0.1151, 0.625, 0.3004], ["As", 0.385, 0.875, 0.3004], ["As", 0.6151, 0.125, 0.3004], ["As", 0.885, 0.375, 0.3004], ["As", 0.6151, 0.625, 0.3004], ["As", 0.885, 0.875, 0.3004], ["Ga", 0.0, 0.0, 0.2575], ["In", 0.25, 0.25, 0.2575], ["Ga", 0.0, 0.5, 0.2575], ["In", 0.25, 0.75, 0.2575], ["Ga", 0.5, 0.0, 0.2575], ["In", 0.75, 0.25, 0.2575], ["Ga", 0.5, 0.5, 0.2575], ["In", 0.75, 0.75, 0.2575], ["As", 0.1151, 0.375, 0.2145], ["As", 0.385, 0.125, 0.2145], ["As", 0.1151, 0.875, 0.2145], ["As", 0.385, 0.625, 0.2145], ["As", 0.6151, 0.375, 0.2145], ["As", 0.885, 0.125, 0.2145], ["As", 0.6151, 0.875, 0.2145], ["As", 0.885, 0.625, 0.2145], ["Ga", 0.0, 0.25, 0.1716], ["In", 0.25, 0.0, 0.1716], ["Ga", 0.0, 0.75, 0.1716], ["In", 0.25, 0.5, 0.1716], ["Ga", 0.5, 0.25, 0.1716], ["In", 0.75, 0.0, 0.1716], ["Ga", 0.5, 0.75, 0.1716], ["In", 0.75, 0.5, 0.1716], ["As", 0.1151, 0.125, 0.1287], ["As", 0.385, 0.375, 0.1287], ["As", 0.1151, 0.625, 0.1287], ["As", 0.385, 0.875, 0.1287], ["As", 0.6151, 0.125, 0.1287], ["As", 0.885, 0.375, 0.1287], ["As", 0.6151, 0.625, 0.1287], ["As", 0.885, 0.875, 0.1287], ["Ga", 0.9967, 0.0039, 0.0879], ["In", 0.2532, 0.2487, 0.0857], ["Ga", 0.9986, 0.5061, 0.088], ["In", 0.2558, 0.7445, 0.0816], ["Ga", 0.4967, 0.001, 0.0857], ["In", 0.7524, 0.2442, 0.0851], ["Ga", 0.5048, 0.4985, 0.087], ["In", 0.7408, 0.7569, 0.0832], ["As", 0.1157, 0.3828, 0.0488], ["As", 0.3853, 0.1253, 0.04], ["As", 0.1089, 0.8866, 0.0427], ["As", 0.3987, 0.6125, 0.0407], ["As", 0.6117, 0.3716, 0.0438], ["As", 0.8914, 0.1212, 0.0427], ["As", 0.6014, 0.8836, 0.0398], ["As", 0.8856, 0.6275, 0.0434], ["Ga", 0.0044, 0.2658, 0.0041], ["In", 0.2135, 0.04, 0.9988], ["Ga", 0.9699, 0.7815, 0.0032], ["In", 0.2455, 0.4926, 0.0011], ["Ga", 0.4816, 0.2706, 0.9969], ["In", 0.7477, 0.0051, 0.9981], ["Ga", 0.4991, 0.7412, 0.9935], ["In", 0.786, 0.4586, 0.0082], ["Ti", 0.8226, 0.1235, 0.6924], ["O", 0.8979, 0.7749, 0.7607], ["O", 0.6227, 0.6895, 0.5376], ["Ti", 0.476, 0.6355, 0.5087], ["O", 0.9141, 0.4076, 0.4591], ["O", 0.4241, 0.0864, 0.7131], ["O", 0.6605, 0.2854, 0.6058], ["Ti", 0.5443, 0.0223, 0.7382], ["O", 0.1097, 0.2051, 0.7353], ["O", 0.7863, 0.3379, 0.9018], ["O", 0.0981, 0.6039, 0.6371], ["O", 0.7172, 0.0156, 0.524], ["O", 0.9704, 0.1599, 0.6691], ["O", 0.5654, 0.5928, 0.4626], ["O", 0.3058, 0.3164, 0.7377], ["Ti", 0.8224, 0.9155, 0.7559], ["O", 0.4836, 0.4576, 0.8468], ["O", 0.1009, 0.1557, 0.8221], ["Ti", 0.8242, 0.6503, 0.7725], ["O", 0.6604, 0.0839, 0.7007], ["Ti", 0.7031, 0.2187, 0.9286], ["Nb", 0.563, 0.8099, 0.7968], ["O", 0.1437, 0.5122, 0.85], ["Ti", 0.1913, 0.4814, 0.6325], ["Ti", 0.3631, 0.4323, 0.5674], ["O", 0.4512, 0.9276, 0.7757], ["O", 0.3764, 0.7487, 0.9602], ["O", 0.1834, 0.1338, 0.9016], ["O", 0.9505, 0.0501, 0.8796], ["O", 0.0572, 0.3582, 0.7908], ["O", 0.5108, 0.71, 0.7626], ["O", 0.6269, 0.7153, 0.9636], ["O", 0.8541, 0.5141, 0.7424], ["Nb", 0.4326, 0.0578, 0.8158], ["O", 0.2763, 0.3398, 0.8128], ["O", 0.7842, 0.0423, 0.6408], ["O", 0.1401, 0.5477, 0.4516], ["O", 0.0377, 0.7849, 0.9528], ["Ti", 0.2681, 0.4553, 0.4737], ["O", 0.319, 0.9937, 0.8555], ["O", 0.6603, 0.9347, 0.9456], ["Nb", 0.1863, 0.2273, 0.7825], ["Ti", 0.8333, 0.9188, 0.6029], ["O", 0.3491, 0.1457, 0.9452], ["O", 0.5337, 0.0813, 0.6266], ["O", 0.8354, 0.8457, 0.9829], ["O", 0.3226, 0.3986, 0.5194], ["Ti", 0.1178, 0.4373, 0.8987], ["Ti", 0.6131, 0.974, 0.893], ["O", 0.8995, 0.0188, 0.5674], ["O", 0.4347, 0.1962, 0.8487], ["O", 0.5796, 0.2578, 0.9561], ["Ti", 0.0591, 0.1595, 0.8727], ["O", 0.9027, 0.3576, 0.981], ["Ti", 0.4243, 0.8403, 0.5751], ["O", 0.9886, 0.2001, 0.512], ["O", 0.439, 0.499, 0.7353], ["O", 0.4209, 0.9362, 0.4661], ["Ti", 0.2488, 0.2667, 0.9437], ["O", 0.8599, 0.6217, 0.668], ["O", 0.2773, 0.3495, 0.8944], ["Ti", 0.6641, 0.8668, 0.5302], ["Ti", 0.3753, 0.3384, 0.8515], ["O", 0.9745, 0.5265, 0.904], ["O", 0.2306, 0.1847, 0.6698], ["O", 0.8041, 0.2723, 0.7073], ["Ti", 0.1398, 0.1793, 0.496], ["O", 0.6289, 0.5114, 0.7817], ["Ti", 0.4057, 0.6411, 0.652], ["Nb", 0.2867, 0.4853, 0.7245], ["Nb", 0.0698, 0.3251, 0.5703], ["O", 0.9845, 0.8017, 0.8679], ["O", 0.1916, 0.3051, 0.4717], ["O", 0.669, 0.4542, 0.6999], ["O", 0.2412, 0.0619, 0.501], ["O", 0.0008, 0.3866, 0.6996], ["O", 0.3669, 0.4135, 0.4374], ["O", 0.318, 0.9371, 0.5607], ["O", 0.5428, 0.1196, 0.7798], ["O", 0.3969, 0.7626, 0.6216], ["O", 0.7295, 0.5061, 0.9527], ["Ti", 0.3562, 0.2164, 0.6979], ["O", 0.8733, 0.0502, 0.7344], ["Nb", 0.5918, 0.5591, 0.7274], ["O", 0.1993, 0.4434, 0.5799], ["O", 0.4619, 0.2826, 0.6667], ["O", 0.2334, 0.9244, 0.9446], ["O", 0.0345, 0.4165, 0.5277], ["O", 0.8118, 0.6462, 0.4961], ["O", 0.4265, 0.3013, 0.5854], ["Nb", 0.5923, 0.568, 0.8314], ["O", 0.5662, 0.8934, 0.6926], ["O", 0.546, 0.949, 0.8419], ["O", 0.905, 0.2986, 0.5751], ["Nb", 0.9521, 0.6708, 0.6307], ["O", 0.299, 0.6157, 0.69], ["O", 0.6563, 0.1163, 0.8905], ["O", 0.1873, 0.5467, 0.7619], ["O", 0.159, 0.4207, 0.9495], ["O", 0.7096, 0.544, 0.8682], ["O", 0.9409, 0.8331, 0.6263], ["O", 0.7902, 0.2258, 0.4949], ["O", 0.5567, 0.9077, 0.567], ["O", 0.8593, 0.9473, 0.8097], ["O", 0.1652, 0.6587, 0.9113], ["Nb", 0.7716, 0.3922, 0.5932], ["O", 0.1833, 0.6624, 0.9925], ["O", 0.8426, 0.4162, 0.6404], ["O", 0.0413, 0.3107, 0.8876], ["Nb", 0.8585, 0.0803, 0.5163], ["Ti", 0.6771, 0.7834, 0.6848], ["Nb", 0.3176, 0.0184, 0.9093], ["Ti", 0.7371, 0.7971, 0.9425], ["O", 0.708, 0.7064, 0.8059], ["O", 0.106, 0.1202, 0.4449], ["Ti", 0.5191, 0.2353, 0.6204], ["O", 0.519, 0.7051, 0.8411], ["O", 0.7879, 0.8127, 0.5618], ["O", 0.9026, 0.6214, 0.5829], ["O", 0.7851, 0.1366, 0.9595], ["O", 0.9193, 0.9969, 0.4763], ["Ti", 0.8813, 0.9237, 0.8591], ["O", 0.7979, 0.4507, 0.5354], ["Ti", 0.6336, 0.9965, 0.6544], ["O", 0.5421, 0.6477, 0.6788], ["O", 0.6481, 0.8337, 0.4804], ["O", 0.7076, 0.6748, 0.7281], ["O", 0.9417, 0.5853, 0.8066], ["Nb", 0.0849, 0.2561, 0.6807], ["O", 0.2052, 0.819, 0.4848], ["O", 0.301, 0.1163, 0.7864], ["O", 0.0869, 0.3461, 0.6283], ["O", 0.341, 0.6011, 0.482], ["Nb", 0.7672, 0.6261, 0.5462], ["O", 0.4649, 0.9702, 0.9146], ["O", 0.8442, 0.6846, 0.9214], ["Nb", 0.8065, 0.4912, 0.9085], ["O", 0.3502, 0.5192, 0.6221], ["Nb", 0.3096, 0.9198, 0.5031], ["O", 0.6664, 0.9134, 0.7667], ["Nb", 0.8437, 0.4251, 0.698], ["Ti", 0.2254, 0.747, 0.953], ["O", 0.7483, 0.8753, 0.8847], ["O", 0.7878, 0.8655, 0.7034], ["Nb", 0.0047, 0.6995, 0.9079], ["O", 0.6079, 0.1007, 0.4518], ["Nb", 0.0767, 0.5052, 0.8015], ["O", 0.3466, 0.3414, 0.9794], ["O", 0.2186, 0.4108, 0.6802], ["O", 0.1338, 0.1964, 0.9779], ["O", 0.4107, 0.7727, 0.5264], ["Ti", 0.8977, 0.3538, 0.5063], ["O", 0.6949, 0.8511, 0.6341], ["O", 0.1639, 0.2154, 0.5532], ["O", 0.4623, 0.541, 0.549], ["O", 0.6948, 0.5295, 0.5904]]}, "structure_after_r2scan": {"lattice_angstrom": [[11.782, 0.0, 0.0], [0.0, 11.782, 0.0], [0.0, 0.0, 34.321]], "sites_fractional": [["Ga", 0.0006, 0.0208, 0.4254], ["In", 0.2392, 0.2346, 0.4155], ["Ga", 0.0109, 0.495, 0.4255], ["In", 0.2246, 0.706, 0.4373], ["Ga", 0.5332, 0.9913, 0.4329], ["In", 0.7215, 0.2286, 0.4335], ["Ga", 0.4878, 0.5072, 0.4221], ["In", 0.7108, 0.7074, 0.4436], ["As", 0.1082, 0.3709, 0.3788], ["As", 0.3972, 0.1127, 0.387], ["As", 0.1086, 0.8636, 0.3922], ["As", 0.3761, 0.6405, 0.384], ["As", 0.615, 0.3745, 0.3882], ["As", 0.8733, 0.1341, 0.3851], ["As", 0.6211, 0.853, 0.3884], ["As", 0.8809, 0.6315, 0.3929], ["Ga", 0.9922, 0.2447, 0.3405], ["In", 0.2466, 0.9921, 0.3466], ["Ga", 0.9956, 0.7502, 0.3453], ["In", 0.2515, 0.502, 0.3425], ["Ga", 0.4979, 0.248, 0.344], ["In", 0.7453, 0.9928, 0.3452], ["Ga", 0.5006, 0.7543, 0.3421], ["In", 0.7553, 0.5025, 0.3461], ["As", 0.1151, 0.125, 0.3004], ["As", 0.385, 0.375, 0.3004], ["As", 0.1151, 0.625, 0.3004], ["As", 0.385, 0.875, 0.3004], ["As", 0.6151, 0.125, 0.3004], ["As", 0.885, 0.375, 0.3004], ["As", 0.6151, 0.625, 0.3004], ["As", 0.885, 0.875, 0.3004], ["Ga", 0.0, 0.0, 0.2575], ["In", 0.25, 0.25, 0.2575], ["Ga", 0.0, 0.5, 0.2575], ["In", 0.25, 0.75, 0.2575], ["Ga", 0.5, 0.0, 0.2575], ["In", 0.75, 0.25, 0.2575], ["Ga", 0.5, 0.5, 0.2575], ["In", 0.75, 0.75, 0.2575], ["As", 0.1151, 0.375, 0.2145], ["As", 0.385, 0.125, 0.2145], ["As", 0.1151, 0.875, 0.2145], ["As", 0.385, 0.625, 0.2145], ["As", 0.6151, 0.375, 0.2145], ["As", 0.885, 0.125, 0.2145], ["As", 0.6151, 0.875, 0.2145], ["As", 0.885, 0.625, 0.2145], ["Ga", 0.0, 0.25, 0.1716], ["In", 0.25, 0.0, 0.1716], ["Ga", 0.0, 0.75, 0.1716], ["In", 0.25, 0.5, 0.1716], ["Ga", 0.5, 0.25, 0.1716], ["In", 0.75, 0.0, 0.1716], ["Ga", 0.5, 0.75, 0.1716], ["In", 0.75, 0.5, 0.1716], ["As", 0.1151, 0.125, 0.1287], ["As", 0.385, 0.375, 0.1287], ["As", 0.1151, 0.625, 0.1287], ["As", 0.385, 0.875, 0.1287], ["As", 0.6151, 0.125, 0.1287], ["As", 0.885, 0.375, 0.1287], ["As", 0.6151, 0.625, 0.1287], ["As", 0.885, 0.875, 0.1287], ["Ga", 0.998, 0.0055, 0.0865], ["In", 0.2538, 0.2469, 0.0852], ["Ga", 0.0004, 0.5034, 0.0875], ["In", 0.2571, 0.7447, 0.0825], ["Ga", 0.4982, 0.9989, 0.0853], ["In", 0.7567, 0.2411, 0.0853], ["Ga", 0.5071, 0.4959, 0.0875], ["In", 0.7437, 0.7546, 0.0834], ["As", 0.1133, 0.3785, 0.0465], ["As", 0.3873, 0.122, 0.039], ["As", 0.1148, 0.8879, 0.042], ["As", 0.4038, 0.6143, 0.042], ["As", 0.6195, 0.3714, 0.0442], ["As", 0.8967, 0.1272, 0.0397], ["As", 0.6052, 0.8807, 0.039], ["As", 0.8911, 0.6273, 0.0427], ["Ga", 0.005, 0.2742, 0.9965], ["In", 0.2162, 0.0401, 0.9963], ["Ga", 0.9824, 0.7767, 0.0025], ["In", 0.2508, 0.4952, 0.004], ["Ga", 0.4984, 0.263, 0.9991], ["In", 0.7571, 0.9966, 0.998], ["Ga", 0.5086, 0.7349, 0.9936], ["In", 0.7861, 0.4651, 0.0068], ["Ti", 0.8475, 0.1103, 0.691], ["O", 0.9367, 0.7777, 0.7527], ["O", 0.6313, 0.6898, 0.5346], ["Ti", 0.4812, 0.6334, 0.5076], ["O", 0.9173, 0.41, 0.4581], ["O", 0.4528, 0.0837, 0.7105], ["O", 0.6792, 0.3106, 0.6066], ["Ti", 0.5716, 0.0266, 0.7404], ["O", 0.1413, 0.1948, 0.7327], ["O", 0.7966, 0.3097, 0.9013], ["O", 0.105, 0.6047, 0.6392], ["O", 0.7131, 0.0189, 0.5256], ["O", 0.0004, 0.1453, 0.6683], ["O", 0.5662, 0.5945, 0.4609], ["O", 0.3365, 0.3116, 0.7375], ["Ti", 0.8506, 0.917, 0.7555], ["O", 0.5034, 0.4261, 0.8478], ["O", 0.0959, 0.1396, 0.8166], ["Ti", 0.8634, 0.6563, 0.7661], ["O", 0.6865, 0.0752, 0.6992], ["Ti", 0.7071, 0.1969, 0.9271], ["Nb", 0.6088, 0.8016, 0.7967], ["O", 0.1609, 0.4957, 0.8496], ["Ti", 0.2082, 0.4875, 0.637], ["Ti", 0.3745, 0.4315, 0.5678], ["O", 0.4763, 0.923, 0.7723], ["O", 0.3901, 0.7359, 0.9581], ["O", 0.1816, 0.0858, 0.8896], ["O", 0.9474, 0.0343, 0.8791], ["O", 0.0765, 0.3511, 0.7873], ["O", 0.5447, 0.7118, 0.761], ["O", 0.6412, 0.701, 0.9663], ["O", 0.8948, 0.529, 0.7327], ["Nb", 0.4388, 0.029, 0.8135], ["O", 0.2904, 0.3175, 0.8132], ["O", 0.8126, 0.049, 0.6383], ["O", 0.1433, 0.5475, 0.4509], ["O", 0.0464, 0.7785, 0.9516], ["Ti", 0.2682, 0.4555, 0.4746], ["O", 0.3391, 0.9638, 0.8517], ["O", 0.67, 0.9184, 0.9445], ["Nb", 0.1971, 0.2098, 0.7824], ["Ti", 0.8572, 0.934, 0.5985], ["O", 0.3407, 0.1366, 0.9396], ["O", 0.5627, 0.0912, 0.6242], ["O", 0.8464, 0.8397, 0.9826], ["O", 0.3194, 0.4002, 0.5213], ["Ti", 0.1294, 0.4181, 0.8965], ["Ti", 0.6232, 0.9534, 0.8928], ["O", 0.9063, 0.0335, 0.5611], ["O", 0.4413, 0.17, 0.8499], ["O", 0.5852, 0.2364, 0.956], ["Ti", 0.0589, 0.1383, 0.8686], ["O", 0.9069, 0.3752, 0.9714], ["Ti", 0.4286, 0.8336, 0.5751], ["O", 0.9845, 0.2033, 0.5088], ["O", 0.4618, 0.5045, 0.7369], ["O", 0.4226, 0.9477, 0.4687], ["Ti", 0.2657, 0.2755, 0.9479], ["O", 0.8525, 0.6798, 0.6547], ["O", 0.2892, 0.3298, 0.8945], ["Ti", 0.6671, 0.8679, 0.5293], ["Ti", 0.3888, 0.3111, 0.8524], ["O", 0.9926, 0.5115, 0.9036], ["O", 0.2588, 0.1792, 0.667], ["O", 0.82, 0.259, 0.7014], ["Ti", 0.1349, 0.1782, 0.4948], ["O", 0.6575, 0.5137, 0.7834], ["Ti", 0.4222, 0.6316, 0.6514], ["Nb", 0.3125, 0.4727, 0.7262], ["Nb", 0.0875, 0.3431, 0.5701], ["O", 0.9931, 0.7846, 0.8674], ["O", 0.1975, 0.3021, 0.4717], ["O", 0.6965, 0.4518, 0.7068], ["O", 0.2257, 0.0534, 0.5028], ["O", 0.019, 0.365, 0.7013], ["O", 0.3684, 0.4116, 0.4383], ["O", 0.3236, 0.9337, 0.5615], ["O", 0.5582, 0.1153, 0.7814], ["O", 0.4041, 0.7522, 0.6212], ["O", 0.7242, 0.487, 0.9501], ["Ti", 0.3822, 0.2111, 0.6966], ["O", 0.8994, 0.0519, 0.7369], ["Nb", 0.6141, 0.5679, 0.7267], ["O", 0.21, 0.4585, 0.5822], ["O", 0.4841, 0.2863, 0.6661], ["O", 0.2467, 0.9155, 0.9443], ["O", 0.0471, 0.4202, 0.5243], ["O", 0.8157, 0.6458, 0.4911], ["O", 0.4424, 0.2998, 0.5843], ["Nb", 0.6177, 0.5309, 0.835], ["O", 0.6019, 0.8779, 0.6826], ["O", 0.5666, 0.922, 0.8392], ["O", 0.9247, 0.3214, 0.5781], ["Nb", 0.9728, 0.6883, 0.623], ["O", 0.3101, 0.5992, 0.6866], ["O", 0.6652, 0.095, 0.8881], ["O", 0.2156, 0.5388, 0.7633], ["O", 0.1735, 0.416, 0.9482], ["O", 0.7455, 0.513, 0.8681], ["O", 0.9783, 0.8472, 0.6137], ["O", 0.787, 0.2366, 0.4937], ["O", 0.5618, 0.8984, 0.5689], ["O", 0.8801, 0.9348, 0.8089], ["O", 0.1794, 0.6585, 0.9095], ["Nb", 0.791, 0.4153, 0.5939], ["O", 0.19, 0.66, 0.991], ["O", 0.8658, 0.447, 0.6431], ["O", 0.0551, 0.2903, 0.8862], ["Nb", 0.8486, 0.088, 0.511], ["Ti", 0.7324, 0.7833, 0.6784], ["Nb", 0.3246, 0.0059, 0.9066], ["Ti", 0.7507, 0.7808, 0.9438], ["O", 0.7551, 0.732, 0.7991], ["O", 0.1073, 0.1235, 0.443], ["Ti", 0.5413, 0.243, 0.6194], ["O", 0.5648, 0.6754, 0.8388], ["O", 0.8029, 0.8139, 0.5543], ["O", 0.929, 0.628, 0.5765], ["O", 0.7972, 0.121, 0.9566], ["O", 0.9098, 0.0038, 0.4715], ["Ti", 0.8903, 0.9036, 0.8588], ["O", 0.8094, 0.4584, 0.5359], ["Ti", 0.6575, 0.9949, 0.6517], ["O", 0.5591, 0.6269, 0.6769], ["O", 0.6483, 0.8403, 0.479], ["O", 0.7358, 0.6801, 0.7239], ["O", 0.9688, 0.5839, 0.802], ["Nb", 0.1117, 0.2468, 0.6778], ["O", 0.2126, 0.8145, 0.4848], ["O", 0.3127, 0.0984, 0.7849], ["O", 0.1081, 0.3483, 0.6298], ["O", 0.3454, 0.598, 0.4824], ["Nb", 0.7815, 0.6413, 0.5424], ["O", 0.4737, 0.9587, 0.9118], ["O", 0.8595, 0.6664, 0.9256], ["Nb", 0.8283, 0.4577, 0.9137], ["O", 0.3699, 0.5103, 0.622], ["Nb", 0.3097, 0.92, 0.5043], ["O", 0.6915, 0.919, 0.7626], ["Nb", 0.8667, 0.413, 0.697], ["Ti", 0.2387, 0.7417, 0.9516], ["O", 0.7596, 0.8536, 0.884], ["O", 0.8242, 0.8809, 0.6984], ["Nb", 0.0164, 0.6857, 0.9085], ["O", 0.6295, 0.0949, 0.4502], ["Nb", 0.0996, 0.4962, 0.8], ["O", 0.3647, 0.3402, 0.9813], ["O", 0.2354, 0.402, 0.6821], ["O", 0.1393, 0.1979, 0.9738], ["O", 0.4167, 0.7702, 0.5257], ["Ti", 0.906, 0.3591, 0.5056], ["O", 0.7313, 0.864, 0.626], ["O", 0.1627, 0.2226, 0.5525], ["O", 0.4741, 0.5359, 0.5479], ["O", 0.7183, 0.5528, 0.5909]]}, "definitions": "The barrier for holes is the channel's valence edge less the insulator's, and that for electrons is the insulator's conduction edge less the channel's. By our own rule, the glass's valence edge passes over one filled level for every 20 anions, which in oxides usually puts it 0.2 to 0.7 eV under the highest, and with nitrogen can put it further. Its conduction edge passes over up to as many empty levels that are spread over fewer than ten atoms.", "run_times": ["r²SCAN and HSE06 on the channel's crystal in our DFT code (8 atoms): 279 s on 16 vCPUs (AMD EPYC).", "melt, quench and vibrations of the glass with PET-MAD, 6 runs (96 atoms): 1,550 to 1,651 s each on 4 vCPUs (AMD EPYC).", "r²SCAN relaxation of the glass in our DFT code, 6 runs (96 atoms): 234 to 542 s each on 16 vCPUs (AMD EPYC).", "levels of the glass in our DFT code, once with HSE06 and twice with dielectric-dependent PBE0, 6 runs (96 atoms): 279 to 1,022 s each on 16 vCPUs (AMD EPYC, Intel Xeon).", "melt and quench of the insulator on the channel with PET-MAD, 10 runs (244 atoms): 596 to 1,836 s each on 16 vCPUs (AMD EPYC, Intel Xeon).", "r²SCAN relaxation of the stack in our DFT code, 10 runs (244 atoms): 278 to 617 s each on 16 vCPUs (AMD EPYC, Intel Xeon)."]}